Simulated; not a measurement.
{"formula": "Nd3TiSb5", "space_group": "P6_3/mcm", "property": "band gap", "method": {"name": "HSE06, without phonons or spin–orbit coupling", "program": "our DFT code", "known_error": "In our tests HSE06 closed several narrow gaps, of up to 0.3 eV, and an optical one of 0.75 eV. A zero can also be false where the real crystal has a lower symmetry."}, "notes": ["The remaining notes are on the crystal's structure and ground state.", "Nd is calculated as trivalent, with its 4f electrons held in the core, so their moment and levels are left out. Its PAW file is pslibrary's, regenerated with an added f projector that was set by agreement with VASP.", "The ground state's values with spin–orbit coupling are our DFT code's without it, plus the changes that VASP finds in r²SCAN, since our DFT code can't add it with our PAW files that hold 4f electrons in the core."], "values": {"band_gap_eV": 0.0}, "structure": {"cell": {"a": 9.427, "c": 6.205}, "sites": [["Nd", "6g", 0.3819, 0, 0.25], ["Ti", "2b", 0, 0, 0], ["Sb", "4d", "1/3", "2/3", 0], ["Sb", "6g", 0.7472, 0, 0.25]], "relaxed_in": "r²SCAN+rVV10", "starting_structure": "a measured one from the Crystallography Open Database"}, "ground_state": {"method": "r²SCAN+rVV10", "program": "our DFT code", "energy_above_hull_meV_per_atom": 30, "band_gap_eV": 0.0, "band_gap_with_spin_orbit_eV": 0.0, "magnetic_order_without_4f_moments": "none"}, "run_times": {"this_property": ["Our DFT code, HSE06 single point with band energies (18 atoms, 45 k-points, bands at 6 k-points): 11 min on 16 vCPUs (AMD EPYC)."]}}